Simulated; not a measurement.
{"formula": "Pd6In2P", "space_group": "P-62m", "property": "Bader charges", "method": {"name": "r²SCAN, with Bader's analysis of the density", "program": "our DFT code", "known_error": "In our tests on over 100 crystals, our DFT code's and VASP's mean charges of an element differed by 0.01 e in the median, and by about 0.3 e at most, in perchlorates, where our DFT code's match a calculation with all the electrons."}, "notes": ["Sites are numbered by element in the order of the structure's list, and are given only where an element's atoms differ by 0.05 e or more.", "A Bader charge is not an oxidation state: in a salt it's usually smaller, and in an alloy it also counts how the atoms share the space.", "Our own script averages the atoms' charges, and gives any maximum of the density on a bond between two like atoms of a non-metal or metalloid to those atoms.", "Electrons between the atoms, as in an electride, count as an atom's unless the density has a maximum there."], "structure": {"cell": {"a": 7.025, "c": 3.369}, "sites": [["Pd", "3f", 0.2407, 0, 0], ["Pd", "3g", 0.6147, 0, 0.5], ["In", "2c", "1/3", "2/3", 0], ["P", "1b", 0, 0, 0.5]], "relaxed_in": "r²SCAN", "starting_structure": "a calculated one from the Alexandria database"}, "values": {"mean_charges_e": {"Pd": -0.24, "In": 0.68, "P": 0.05}, "charges_of_unlike_sites_e": {"Pd1": -0.18, "Pd2": -0.29}, "mean_basin_volumes_Å3": {"Pd": 16.8, "In": 15.4, "P": 12.1}}, "ground_state": {"method": "r²SCAN", "program": "our DFT code", "energy_above_hull_meV_per_atom": 47, "magnetic_order": "none"}, "run_times": {"this_property": ["Our DFT code, r²SCAN single point with Bader charges (9 atoms, 735 k-points): 84 s on 4 vCPUs (Intel Xeon)."]}}